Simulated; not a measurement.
{"formula": "CsTh2(PO4)3", "space_group": "C2/c", "property": "surface energy and band edges", "of": {"face": "(0 0 1)", "termination": "Th, with O at 0.29 Å beneath it as cut"}, "method": {"name": "r²SCAN on a slab", "program": "dft"}, "notes": ["The cut breaks 12.7 Th–O (2.41 to 2.64 Å) and 6.4 Cs–O (3.26 to 3.56 Å) bonds per nm², for the two new faces together.", "The slab is bare and stoichiometric. A learned potential (PET-OMat) chose its cut and starting positions, from which r²SCAN relaxed it.", "The values leave out spin–orbit coupling.", "The remaining notes are on the crystal's structure and ground state.", "The gap in r²SCAN is typically 20 to 30% too narrow, by our tests."], "caution": "Some of these results are doubtful; see the notes after them.", "structure": {"cell": {"a": 17.996, "b": 6.992, "c": 8.189, "beta": 103.22}, "sites": [["Cs", "4e", 0, 0.0879, 0.25], ["Th", "8f", 0.155, 0.4065, 0.0318], ["P", "4e", 0, 0.5889, 0.25], ["P", "8f", 0.1929, 0.0918, 0.6791], ["O", "8f", 0.0275, 0.2937, 0.9108], ["O", "8f", 0.0718, 0.4694, 0.2428], ["O", "8f", 0.1473, 0.0931, 0.1445], ["O", "8f", 0.156, 0.2563, 0.5681], ["O", "8f", 0.2044, 0.1521, 0.8671], ["O", "8f", 0.2229, 0.4466, 0.3304]], "relaxed_in": "r²SCAN", "starting_structure": "a calculated one from the Materials Project", "slab": {"atoms": 72, "thickness_A": 15.9, "surface_cell": {"a": 6.99, "b": 9.65, "gamma": 68.8}}}, "values": {"surface_energy_J_per_m2": null, "ionisation_energy_eV": null, "electron_affinity_eV": null}, "ground_state": {"method": "r²SCAN", "program": "dft", "energy_above_hull_meV_per_atom": 0, "magnetic_order": "none"}, "notes_on_the_results": {"notes": ["More than 3.5 Å below the face, neighbouring atoms move 0.5 Å against each other as the slab relaxes, so it may no longer be a piece of this crystal. So its figures are unreliable, and none is given as a value."], "on_the_method": {"known_error": "None applies, since it gives no value."}}, "run_times": {"this_property": ["The learned potential PET-OMat, first guess at the structure, which DFT may not use (36 atoms): 13 s on 4 vCPUs (AMD EPYC).", "The learned potential PET-OMat, screening and relaxations of candidate slabs, 4 runs: from 2.6 min (at most 128 atoms, 1 face) to 26 min (at most 128 atoms, 13 faces) on 16 vCPUs (AMD EPYC), summing to 51 min.", "r²SCAN relaxation in a fixed cell, 5 runs (cell with vacuum): from 24 s (72 atoms, 6 k-points, 8 steps) to 70 s (108 atoms, 4 k-points, 8 steps) on 16 vCPUs (AMD EPYC), summing to 3.6 min.", "r²SCAN single point, 9 runs: from 6 s (36 atoms, 36 k-points) to 40 s (108 atoms, 9 k-points, cell with vacuum) on 16 vCPUs, summing to 3.0 min.", "r²SCAN single point (36 atoms, 24 k-points): 17 s on 4 vCPUs (AMD EPYC).", "r²SCAN single point with band energies, 2 runs (108 atoms, bands at 17 k-points, cell with vacuum): 50 s (6 k-points) and 60 s (9 k-points) on 16 vCPUs (AMD EPYC).", "r²SCAN single point with band energies (36 atoms, 15 k-points, bands at 1 k-point): 16 s on 4 vCPUs (AMD EPYC).", "HSE06 single point with band energies (36 atoms, 15 k-points, bands at 5 k-points): 30 s on 16 vCPUs (AMD EPYC).", "HSE06 single point, 2 runs (72 atoms, 4 k-points, cell with vacuum): 63 to 71 s each on 16 vCPUs (AMD EPYC).", "Together these used 17 vCPU-hours.", "These runs were for 3 cuts of its faces together."]}}